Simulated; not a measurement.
{"formula": "SrCa4(PO4)3F", "space_group": "P6_3", "property": "relaxed structure and formation energy", "method": {"name": "r²SCAN", "program": "dft", "known_error": "On oxides and halides in our tests, it missed measured formation enthalpies by 0.07 eV per atom and volumes by 1% on average. Its competing phases and elements may have used any of our builds. Put on one zero, their energies agreed within 0.13 meV per atom in nine of ten, but about one magnetic run in fifty ended in another state."}, "notes": ["A learned potential took the relaxation's first steps, and DFT finished it. No distortion of lower symmetry was looked for, except any that an order of spins or orbitals brings, so the crystal may be unstable against one.", "The hull is built from a list of measured and predicted phases of these elements, in the same method. Most of those were relaxed by a learned potential and then loosely by DFT, which in a few left the potential's cell as it was.", "A label such as Ca1 counts that element's sites, in the structure's order.", "Our list of phases has no other structure of this formula, so none was compared.", "The relaxed crystal is itself among the listed phases, one from the Materials Project.", "The gap in r²SCAN is typically 20 to 30% too narrow, by our tests."], "values": {"formation_energy_eV_per_atom": -3.255, "energy_above_hull_meV_per_atom": 4, "cohesive_energy_eV_per_atom": 5.89, "band_gap_eV": 6.4, "gap_is_direct": false, "least_direct_gap_eV": 6.43, "density_g_per_cm3": 3.43, "volume_Å3_per_atom": 12.73, "magnetic_order": "none", "dimensions_of_bonding": 3, "is_polar": true, "nearest_neighbours_Å": {"P–O": 1.54, "Ca–F": 2.3, "Ca–O": 2.38, "Sr–O": 2.53}, "neighbours": {"Sr": "9 O (3 at 2.53, 3 at 2.60 and 3 at 2.72 Å)", "Ca1": "9 O (3 at 2.38, 3 at 2.43 and 3 at 2.95 Å)", "Ca2": "1 F at 2.30 Å and 6 O at 2.38 to 2.61 Å [distorted CaFO₆ pentagonal bipyramid; 1 more O at 3.21 Å]", "P": "4 O (3 at 1.54 and 1 at 1.55 Å)", "O1": "1 P at 1.54 Å and 3 Ca (1 at 2.39, 1 at 2.45 and 1 at 2.95 Å)", "O2, O3 and O4": "1 P at 1.54 to 1.55 Å, 2 Ca at 2.38 to 2.61 Å and 1 Sr at 2.53 to 2.72 Å", "F": "3 Ca at 2.30 Å"}, "shortest_distances_of_other_pairs_Å": {"Ca–P": 3.05, "Sr–Ca": 3.49, "Ca–Ca": 3.98}, "lowest_mixture_of_other_formulas": [{"formula": "Ca5(PO4)3F", "space_group": "P6_3/m", "share_of_atoms": 0.8, "formation_energy_eV_per_atom": -3.257, "structure_is_from": "the Materials Project"}, {"formula": "Sr5(PO4)3F", "space_group": "P6_3/m", "share_of_atoms": 0.2, "formation_energy_eV_per_atom": -3.262, "structure_is_from": "the Materials Project"}], "energy_above_that_mixture_meV_per_atom": 4}, "structure": {"cell": {"a": 9.402, "c": 6.987}, "sites": [["Sr", "2b", "1/3", "2/3", -0.0023], ["Ca", "2b", "1/3", "2/3", 0.4977], ["Ca", "6c", 0.0071, 0.2476, 0.2475], ["P", "6c", 0.0278, 0.3927, 0.7497], ["O", "6c", 0.0752, 0.3247, 0.5756], ["O", "6c", 0.0956, 0.3517, 0.9293], ["O", "6c", 0.113, 0.5817, 0.7306], ["O", "6c", 0.1597, 0.6844, 0.2636], ["F", "2a", 0, 0, 0.2686]], "relaxed_in": "r²SCAN", "before_relaxation": {"source": "a calculated one from the Materials Project", "space_group": "P6_3", "cell": {"a": 9.543, "c": 7.024}, "sites": [["Sr", "2b", "1/3", "2/3", 0], ["Ca", "2b", "1/3", "2/3", 0.4985], ["Ca", "6c", 0.0012, 0.2458, 0.2477], ["P", "6c", 0.028, 0.3945, 0.7497], ["O", "6c", 0.0805, 0.3351, 0.5728], ["O", "6c", 0.0914, 0.3472, 0.9286], ["O", "6c", 0.1137, 0.5828, 0.7386], ["O", "6c", 0.1581, 0.6817, 0.2599], ["F", "2a", 0, 0, 0.2537]]}}, "notes_on_the_results": {"notes": ["Through its 9 O, Sr shares faces with 2 Ca, edges with 6 Ca and 3 P, and corners with 3 P. Through its 9 O, Ca1 shares faces with 2 Sr, edges with 6 Ca and 3 P, and corners with 3 P. Through its 6 O and 1 F, Ca2 shares edges with 2 Sr, 2 Ca and 1 P, and corners with 6 Ca and 4 P. Through its 4 O, P shares edges with 1 Sr and 2 Ca, and corners with 1 Sr and 5 Ca.", "The formation energy is relative to fcc Sr (ferromagnetic in r²SCAN, unlike the real metal; the moments lower that metal by about 8 meV per Sr atom), fcc Ca, black P (measured enthalpies usually start from red P or else from white P, which lies higher), O₂ molecules and F₂ molecules.", "No moments survive from a start with parallel spins.", "The band gap is indirect, from a point near k = (0.2, 0.07, 0) to Γ. At their nearest, the two edges' k-points lie 0.19 Å⁻¹ apart. The least direct gap lies at Γ. Here k is in the reciprocal axes of the conventional cell."]}, "run_times": {"relaxation_and_ground_state": ["The learned potential PET-MAD, first guess at the structure, which DFT may not use (42 atoms): 21 s on 4 vCPUs (AMD EPYC).", "r²SCAN single point, 2 runs (42 atoms): 17 s (96 k-points) and 25 s (36 k-points, spin-polarised) on 16 vCPUs (AMD EPYC).", "r²SCAN relaxation (42 atoms, 36 k-points, 5 steps): 21 s on 16 vCPUs (AMD EPYC).", "r²SCAN single point with band energies, 2 runs (42 atoms, 36 k-points): 25 s (bands at 17 k-points) and 43 s (bands at 49 k-points) on 16 vCPUs (AMD EPYC).", "Together these used 36 vCPU-minutes."]}}